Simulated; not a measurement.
{"formula": "Ni2Cu3Au4", "space_group": "C2/m", "property": "plasma frequency and Fermi velocity", "method": {"name": "r²SCAN", "program": "The DFT code and BoltzTraP2 26.3.1", "known_error": "In our tests on 28 metals, its plasma frequencies missed the measured ones by 13% in the median and were mostly too high, most of all in the magnets Fe and FeSn, at 1.7 and 2.6 times the measured."}, "notes": ["BoltzTraP2 interpolated the bands from 9434 irreducible k-points. The sums over the Fermi surface are at 300 K, without spin–orbit coupling. The plasma frequency is Drude's, unscreened. All electrons are taken to have one mean free path λ, which isn't calculated. Correlations that make electrons heavier are left out."], "values": {"plasma_frequency_eV": 5.92, "rms_fermi_velocity_1e5_m_per_s": 6.51, "resistivity_times_mean_free_path_1e-16_ohm_m2": 9.47, "lowest_plasma_frequency_eV": 5.83, "highest_plasma_frequency_eV": 6.01, "resistivity_times_mean_free_path_along_best_axis_1e-16_ohm_m2": 9.28, "resistivity_times_mean_free_path_along_worst_axis_1e-16_ohm_m2": 9.7}, "structure": {"cell": {"a": 8.165, "b": 3.945, "c": 8.011, "beta": 103.32}, "sites": [["Ni", "4i", 0.3231, 0, 0.7691], ["Cu", "2a", 0, 0, 0], ["Cu", "4i", 0.3361, 0, 0.452], ["Au", "4i", 0.0128, 0, 0.3322], ["Au", "4i", 0.3362, 0, 0.1127]], "relaxed_in": "r²SCAN", "starting_structure": "a calculated one from the Alexandria database"}, "ground_state": {"method": "r²SCAN", "program": "dft", "energy_above_hull_meV_per_atom": 75, "magnetic_order": "none"}, "notes_on_the_results": {"notes": ["The plasma frequency is 6.01 eV at 3° from c, 5.92 along b and 5.83 at 3° from the normal to the bc plane, with a root mean square of 5.92. On their own k-mesh, these sums have 0.44 states per eV and atom at the Fermi level.", "The resistivity times λ is 9.28 × 10⁻¹⁶ Ω m² at 3° from [10−1], 9.44 along b and 9.70 at 4° from [101], with a harmonic mean of 9.47."]}, "run_times": {"this_property": ["r²SCAN single point with band energies, 20 runs (9 atoms, 384 k-points): from 11 s (bands at 320 k-points) to 28 s (bands at 518 k-points) on 16 vCPUs (AMD EPYC), summing to 6.6 min.", "BoltzTraP2, band interpolation and Boltzmann transport, 3 runs (9 atoms, 7 bands): from 15 s (164 irreducible k-points) to 22 s (1,214 irreducible k-points) on 4 vCPUs (Intel Xeon), summing to 52 s.", "BoltzTraP2, band interpolation and Boltzmann transport, 2 runs (9 atoms, 7 bands): 37 s (3,290 irreducible k-points) and 4.2 min (9,434 irreducible k-points) on 32 vCPUs (AMD EPYC).", "Together these used 4.4 vCPU-hours."]}}